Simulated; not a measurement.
{"formula": "ScCr6GaGe5", "space_group": "Pm", "property": "plasma frequency and Fermi velocity", "method": {"name": "r²SCAN", "program": "The DFT code and BoltzTraP2 26.3.1", "known_error": "In our tests on 28 metals, its plasma frequencies missed the measured ones by 13% in the median and were mostly too high, most of all in the magnets Fe and FeSn, at 1.7 and 2.6 times the measured."}, "notes": ["BoltzTraP2 interpolated the bands from 408 irreducible k-points. The sums over the Fermi surface are at 300 K, without spin–orbit coupling. The plasma frequency is Drude's, unscreened. All electrons are taken to have one mean free path λ, which isn't calculated. Correlations that make electrons heavier are left out.", "These are the figures of the magnetic order that is given, and can change much with that order.", "The remaining notes are on the crystal's structure and ground state.", "r²SCAN puts the magnetic metals Cr, Fe and Co too low in energy beside many of their compounds, so one that has been made can seem unstable, most of all where that element is among its competing phases.", "r²SCAN can give a metal moments that are too large, or that the real one lacks, and can choose the wrong order.", "r²SCAN's large moments on Cr made several metals' volumes over 5% too large in our tests."], "caution": "The crystal's structure or ground state is in some doubt; see the notes after the results.", "values": {"plasma_frequency_eV": 1.69, "rms_fermi_velocity_1e5_m_per_s": 2.5, "resistivity_times_mean_free_path_1e-16_ohm_m2": 45.4, "lowest_plasma_frequency_eV": 0.94, "highest_plasma_frequency_eV": 2.15, "resistivity_times_mean_free_path_along_best_axis_1e-16_ohm_m2": 30.6, "resistivity_times_mean_free_path_along_worst_axis_1e-16_ohm_m2": 112}, "structure": {"cell": {"a": 5.191, "b": 8.312, "c": 5.271, "beta": 119.11}, "sites": [["Sc", "1a", 0, 0, 0], ["Cr", "2c", 0.0174, 0.2464, 0.5151], ["Cr", "2c", 0.474, 0.2485, 0.0021], ["Cr", "2c", 0.5024, 0.2472, 0.4849], ["Ga", "1b", 0.6861, 0.5, 0.3325], ["Ge", "1a", 0.3476, 0, 0.6761], ["Ge", "1a", 0.6749, 0, 0.3272], ["Ge", "1b", 0.3451, 0.5, 0.6696], ["Ge", "2c", 0.9771, 0.3421, 0.0013]], "relaxed_in": "r²SCAN", "starting_structure": "a calculated one, made by putting other elements into a structure from the Materials Project or the Crystallography Open Database and relaxing it with the learned potential PET-OMat"}, "ground_state": {"method": "r²SCAN", "program": "dft", "energy_above_hull_meV_per_atom": 16, "magnetic_order": "antiferromagnetic"}, "notes_on_the_results": {"notes": ["The plasma frequency is 2.15 eV along b, 1.76 at 7° from the normal to the ab plane and 0.94 at 7° from a, with a root mean square of 1.69. On their own k-mesh, these sums have 0.27 states per eV and atom at the Fermi level.", "The resistivity times λ is 30.6 × 10⁻¹⁶ Ω m² along b, 40.9 at 8° from the normal to the ab plane and 112 at 8° from a, with a harmonic mean of 45.4.", "The remaining notes are on the crystal's structure and ground state.", "The crystal's relaxation began in space group P-6m2 with 13 atoms in the primitive cell, and didn't keep that symmetry.", "A non-collinear magnetic order, of which none was calculated, is likely to be lower."]}, "run_times": {"this_property": ["r²SCAN single point with band energies, 5 runs (26 atoms, 224 k-points, spin-polarised): from 99 s (bands at 63 k-points) to 6.2 min (bands at 408 k-points) on 16 vCPUs (AMD EPYC), summing to 22 min.", "BoltzTraP2, band interpolation and Boltzmann transport, 3 runs (26 atoms): from 3 s (18 bands, 161 irreducible k-points) to 5 s (18 bands, 408 irreducible k-points) on 4 vCPUs (AMD EPYC), summing to 12 s.", "Together these used 5.9 vCPU-hours."]}}